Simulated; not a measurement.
{"formula": "Ag3Cu3P2S8", "space_group": "P1", "property": "self-trapping of a carrier as a small polaron", "of": {"carrier": "electron"}, "method": {"name": "r²SCAN supercell at one k-point, searched from several distortions in PBEsol, with the carrier's self-interaction avoided by taking its energy from an orbital of the distorted, neutral cell and its forces from a run with a twentieth of it, and corrected for the cell's size", "program": "VASP 6.6.1, with our DFT code for the permittivities, and pydefect 0.10.1 for the correction", "known_error": "In 34 cases in oxides and halides, of which only three were free holes, it agreed with measurement on whether a carrier traps itself."}, "notes": ["The remaining notes are on the crystal's structure and ground state.", "r²SCAN puts Cu's and Ag's filled d levels too high, so such a compound's gap is typically 0.6 to 1.1 eV too narrow, and can close."], "structure": {"cell": {"a": 6.261, "b": 6.365, "c": 7.705, "alpha": 89.59, "beta": 89.63, "gamma": 89.48}, "sites": [["Ag", "1a", 0, 0, 0], ["Ag", "1a", 0.0079, 0.474, 0.7398], ["Ag", "1a", 0.4834, 0.2983, 0.4914], ["Cu", "1a", 0.0023, 0.4863, 0.2464], ["Cu", "1a", 0.4877, 0.8577, 0.7512], ["Cu", "1a", 0.494, 0.8416, 0.2468], ["P", "1a", 0.4944, 0.3482, 0.0019], ["P", "1a", 0.9805, 0.974, 0.4919], ["S", "1a", 0.313, 0.9351, 0.4967], ["S", "1a", 0.3624, 0.5026, 0.2161], ["S", "1a", 0.4001, 0.0326, 1.0012], ["S", "1a", 0.4005, 0.5022, 0.7772], ["S", "1a", 0.821, 0.363, 0.0141], ["S", "1a", 0.8521, 0.8471, 0.7159], ["S", "1a", 0.859, 0.8161, 0.278], ["S", "1a", 0.8894, 0.2846, 0.4752]], "relaxed_in": "r²SCAN", "starting_structure": "a calculated one from the Materials Project"}, "values": {"trapping_energy_eV": 0.0}, "ground_state": {"method": "r²SCAN", "program": "our DFT code", "energy_above_hull_meV_per_atom": 6, "magnetic_order": "none"}, "notes_on_the_results": {"notes": ["The supercell has 64 atoms, and its images lie 11.8 Å apart. In that cell, at one mean-value k-point, away from Γ, VASP relaxed four starting distortions with PBEsol, and then with r²SCAN the lowest that stayed localised and the likeliest that didn't. In r²SCAN, at that k-point, the undistorted cell's lowest empty orbital is 50% on S, 24% on P, 17% on Ag and 9% on Cu, counting only what lies within spheres about the atoms, which would miss much of it if it is s-like. The electron's level is the energy of the lowest empty orbital of the distorted, neutral cell.", "A localised electron is only metastable, and costs 0.06 eV more than a free one at the conduction-band bottom. So the trapping energy is given as 0, though that cost is within this method's error. Its level lies 0.56 eV below that edge, and the distortion costs 0.62 eV.", "20% of its orbital is on one P, with 34% in all on two S nearby. The P's 4 bonds to S, of 2.05 to 2.09 Å, lengthen by between 0.05 and 0.18 Å.", "These energies already include pydefect's correction for the cell's small size, mostly for the ions' polarisation beyond it. It lowers the electron's energy by 0.04 eV and deepens its level by 0.09 eV, but those parts depend on the supercell, and only the totals belong to the crystal. The correction uses a high-frequency permittivity of 7.3 to 7.8 by axis, and a static permittivity of 9.3 to 9.9 by axis.", "A starting distortion around a single atom was calculated for P, Cu and Ag, and for no other element. A lower state may have been missed, since the starting structures covered one of the three sites of Cu and one of the three sites of Ag."]}, "run_times": {"this_property": ["Our DFT code, r²SCAN single point (16 atoms, 36 k-points): 21 s on 4 vCPUs (AMD EPYC).", "Our DFT code, r²SCAN DFPT Γ-point phonons, permittivity and Born charges with their ground state (16 atoms, 54 k-points, further k-points of its own for the field's response): 3.4 min on 16 vCPUs (AMD EPYC).", "pydefect, finite-size charge corrections, 4 runs: 2 to 5 s each on 4 vCPUs (Intel Xeon), summing to 13 s."]}}